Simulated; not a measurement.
{"material": "amorphous Zr₀.₉Sc₀.₁O₁.₉₅ on 4H-SiC", "family": "amorphous insulators on GaN and silicon carbide", "design": {"channel": "4H-SiC", "host": "Zr", "guest": "Sc", "share": 0.1, "nitrogen": 0}, "what": "one periodic stack of amorphous Zr₀.₉Sc₀.₁O₁.₉₅ and 4H-SiC(0001), with two interfaces", "formula": "Sc4Zr31C120H24O80Si120", "method": "Quenched from the melt with the learned potential PET-MAD, and partly relaxed in r²SCAN with the channel's inner planes held. The barriers use this stack's line-up, HSE06 edges for the channel, and dielectric-dependent PBE0 edges for the vibrating glass. The channel is two mirrored halves, whose backs are capped with hydrogen and face each other across a gap.", "check_against_measurements": {"summary": "Barriers for holes were compared with 18 photoemission values from three groups, mostly of simple oxides on GaN. A change of insulator within one group's values was 0.63 eV off, against 1.03 eV for predicting no change, but among the metal oxides alone it was hardly better than predicting no change. Barriers for electrons failed the same check (1.6 eV off, no better than no change), and oxynitrides, the interface's own dipole and the other properties are unchecked.", "properties": {"barrier for holes": {"bar": "missed, with an error in a change of 0.63 eV, where 0.5 was allowed and predicting no change gives 1.03", "least_change_taken_as_resolved": "0.65 eV"}}, "failed": {"barrier for electrons": "an error in a change of 1.63 eV, against a bar of 0.50 and 1.60 for predicting no change"}}, "known_limit": "Against 12 measured cases on GaN and SiC, ten of this method's conduction edges were within about 0.8 eV, as often high as low. MgO's was about 3 eV too low, and that of an oxide of Al and Ti 1.5 eV too high. So a change in the barrier for electrons between insulators was no better than predicting none.", "caveats": ["By our own rule, a cell is partly crystallised if its cations' strongest Bragg peak is over half a perfect crystal's. Glassy ones have 0.15 to 0.4 of it, and some lie between.", "The hybrid's gaps of these glasses can miss those of real films by about 2 eV either way. Silica's is 9.9 eV against a measured 8.9 (Afanas'ev and Stesmans, 2000), and MgO's barriers on GaN are 2.3 eV for holes and 0.1 for electrons, against a measured 1.2 and 2.8 (Supardan and colleagues, 2019)."], "quench_ps": 13.8, "partly_crystallised": false, "strongest_bragg_peak_of_the_cations": 0.32, "barriers_ev": {"electrons": 0.249, "holes": 2.235}, "r2scan_gap_at_one_k_point_ev": 2.538, "largest_force_left_ev_angstrom": 0.105, "structure_from_learned_potential": {"lattice_angstrom": [[9.228, 5.328, 0.0], [-9.228, 5.328, 0.0], [0.0, 0.0, 44.489]], "sites_fractional": [["Si", 0.0013, 0.5, 0.6162], ["Si", 0.1665, 0.8365, 0.6173], ["Si", 0.9978, 0.9996, 0.6167], ["Si", 0.1656, 0.3333, 0.6149], ["Si", 0.3339, 0.6708, 0.6159], ["Si", 0.3316, 0.1672, 0.6165], ["Si", 0.498, 0.5006, 0.6172], ["Si", 0.6642, 0.8343, 0.6168], ["Si", 0.5022, 0.0064, 0.6159], ["Si", 0.6687, 0.3357, 0.6161], ["Si", 0.8314, 0.6665, 0.6168], ["Si", 0.8307, 0.167, 0.617], ["C", 0.1663, 0.6696, 0.6026], ["C", 0.332, 0.0008, 0.6025], ["C", 0.1647, 0.1653, 0.6019], ["C", 0.3334, 0.5022, 0.6022], ["C", 0.5009, 0.8371, 0.6021], ["C", 0.4993, 0.3344, 0.6028], ["C", 0.6655, 0.6675, 0.6028], ["C", 0.832, 0.0001, 0.6028], ["C", 0.6682, 0.1703, 0.6013], ["C", 0.8351, 0.5027, 0.6022], ["C", 0.9987, 0.8334, 0.6027], ["C", 0.9982, 0.333, 0.602], ["Si", 0.1665, 0.6674, 0.5598], ["Si", 0.3328, 0.9999, 0.5598], ["Si", 0.1661, 0.1659, 0.5595], ["Si", 0.3337, 0.5005, 0.5596], ["Si", 0.5005, 0.8341, 0.5596], ["Si", 0.4997, 0.3334, 0.5599], ["Si", 0.6664, 0.6667, 0.5599], ["Si", 0.833, 1.0, 0.5599], ["Si", 0.6671, 0.1674, 0.5594], ["Si", 0.8337, 0.5005, 0.5597], ["Si", 0.9997, 0.8332, 0.5598], ["Si", 0.9991, 0.3331, 0.5595], ["C", 0.1667, 0.5, 0.5454], ["C", 0.3333, 0.8333, 0.5454], ["C", 0.1667, 1.0, 0.5454], ["C", 0.3333, 0.3333, 0.5454], ["C", 0.5, 0.6667, 0.5454], ["C", 0.5, 0.1667, 0.5454], ["C", 0.6667, 0.5, 0.5454], ["C", 0.8333, 0.8333, 0.5454], ["C", 0.6667, 1.0, 0.5454], ["C", 0.8333, 0.3333, 0.5454], ["C", 0.0, 0.6667, 0.5454], ["C", 0.0, 0.1667, 0.5454], ["Si", 0.1667, 0.5, 0.5028], ["Si", 0.3333, 0.8333, 0.5028], ["Si", 0.1667, 1.0, 0.5028], ["Si", 0.3333, 0.3333, 0.5028], ["Si", 0.5, 0.6667, 0.5028], ["Si", 0.5, 0.1667, 0.5028], ["Si", 0.6667, 0.5, 0.5028], ["Si", 0.8333, 0.8333, 0.5028], ["Si", 0.6667, 1.0, 0.5028], ["Si", 0.8333, 0.3333, 0.5028], ["Si", 0.0, 0.6667, 0.5028], ["Si", 0.0, 0.1667, 0.5028], ["C", 0.1667, 0.6667, 0.4886], ["C", 0.3333, 0.0, 0.4886], ["C", 0.1667, 0.1667, 0.4886], ["C", 0.3333, 0.5, 0.4886], ["C", 0.5, 0.8333, 0.4886], ["C", 0.5, 0.3333, 0.4886], ["C", 0.6667, 0.6667, 0.4886], ["C", 0.8333, 0.0, 0.4886], ["C", 0.6667, 0.1667, 0.4886], ["C", 0.8333, 0.5, 0.4886], ["C", 0.0, 0.8333, 0.4886], ["C", 0.0, 0.3333, 0.4886], ["Si", 0.1667, 0.6667, 0.4462], ["Si", 0.3333, 0.0, 0.4462], ["Si", 0.1667, 0.1667, 0.4462], ["Si", 0.3333, 0.5, 0.4462], ["Si", 0.5, 0.8333, 0.4462], ["Si", 0.5, 0.3333, 0.4462], ["Si", 0.6667, 0.6667, 0.4462], ["Si", 0.8333, 0.0, 0.4462], ["Si", 0.6667, 0.1667, 0.4462], ["Si", 0.8333, 0.5, 0.4462], ["Si", 0.0, 0.8333, 0.4462], ["Si", 0.0, 0.3333, 0.4462], ["C", 1.0, 0.5, 0.4322], ["C", 0.1667, 0.8333, 0.4322], ["C", 0.0, 0.0, 0.4322], ["C", 0.1667, 0.3333, 0.4322], ["C", 0.3333, 0.6667, 0.4322], ["C", 0.3333, 0.1667, 0.4322], ["C", 0.5, 0.5, 0.4322], ["C", 0.6667, 0.8333, 0.4322], ["C", 0.5, 1.0, 0.4322], ["C", 0.6667, 0.3333, 0.4322], ["C", 0.8333, 0.6667, 0.4322], ["C", 0.8333, 0.1667, 0.4322], ["Si", 1.0, 0.5, 0.3896], ["Si", 0.1667, 0.8333, 0.3896], ["Si", 0.0, 0.0, 0.3896], ["Si", 0.1667, 0.3333, 0.3896], ["Si", 0.3333, 0.6667, 0.3896], ["Si", 0.3333, 0.1667, 0.3896], ["Si", 0.5, 0.5, 0.3896], ["Si", 0.6667, 0.8333, 0.3896], ["Si", 0.5, 1.0, 0.3896], ["Si", 0.6667, 0.3333, 0.3896], ["Si", 0.8333, 0.6667, 0.3896], ["Si", 0.8333, 0.1667, 0.3896], ["C", 0.1667, 0.6667, 0.3754], ["C", 0.3333, 0.0, 0.3754], ["C", 0.1667, 0.1667, 0.3754], ["C", 0.3333, 0.5, 0.3754], ["C", 0.5, 0.8333, 0.3754], ["C", 0.5, 0.3333, 0.3754], ["C", 0.6667, 0.6667, 0.3754], ["C", 0.8333, 0.0, 0.3754], ["C", 0.6667, 0.1667, 0.3754], ["C", 0.8333, 0.5, 0.3754], ["C", 0.0, 0.8333, 0.3754], ["C", 0.0, 0.3333, 0.3754], ["H", 0.1667, 0.6667, 0.3514], ["H", 0.3333, 0.0, 0.3514], ["H", 0.1667, 0.1667, 0.3514], ["H", 0.3333, 0.5, 0.3514], ["H", 0.5, 0.8333, 0.3514], ["H", 0.5, 0.3333, 0.3514], ["H", 0.6667, 0.6667, 0.3514], ["H", 0.8333, 0.0, 0.3514], ["H", 0.6667, 0.1667, 0.3514], ["H", 0.8333, 0.5, 0.3514], ["H", 0.0, 0.8333, 0.3514], ["H", 0.0, 0.3333, 0.3514], ["Si", 0.0019, 0.4999, 0.9995], ["Si", 0.1694, 0.8312, 0.0008], ["Si", 0.9972, 0.9971, 0.9994], ["Si", 0.1656, 0.3309, 0.0005], ["Si", 0.3334, 0.6666, 0.9996], ["Si", 0.3266, 0.1605, 0.9994], ["Si", 0.5003, 0.4991, 0.9994], ["Si", 0.6628, 0.8325, 0.9997], ["Si", 0.5002, 0.005, 0.9989], ["Si", 0.6665, 0.3336, 0.9998], ["Si", 0.8313, 0.6683, 0.9994], ["Si", 0.8344, 0.1673, 0.001], ["C", 0.167, 0.6644, 0.0145], ["C", 0.3338, 0.0002, 0.0145], ["C", 0.1631, 0.1639, 0.014], ["C", 0.3333, 0.4993, 0.0135], ["C", 0.4977, 0.8356, 0.0133], ["C", 0.4969, 0.3299, 0.0131], ["C", 0.6651, 0.6666, 0.0141], ["C", 0.8319, 0.9982, 0.0137], ["C", 0.6669, 0.1679, 0.0141], ["C", 0.8337, 0.5014, 0.013], ["C", 0.9999, 0.8323, 0.0134], ["C", 0.0009, 0.3336, 0.0145], ["Si", 0.1669, 0.6661, 0.0566], ["Si", 0.3339, 0.0003, 0.0566], ["Si", 0.1659, 0.166, 0.0565], ["Si", 0.3334, 0.5, 0.0563], ["Si", 0.4993, 0.8339, 0.0562], ["Si", 0.4993, 0.3325, 0.0561], ["Si", 0.6664, 0.6666, 0.0564], ["Si", 0.8332, 0.9995, 0.0564], ["Si", 0.6663, 0.1667, 0.0565], ["Si", 0.8335, 0.5004, 0.0561], ["Si", 0.9998, 0.8331, 0.0563], ["Si", 0.0003, 0.3336, 0.0567], ["C", 0.1667, 0.5, 0.0706], ["C", 0.3333, 0.8333, 0.0706], ["C", 0.1667, 1.0, 0.0706], ["C", 0.3333, 0.3333, 0.0706], ["C", 0.5, 0.6667, 0.0706], ["C", 0.5, 0.1667, 0.0706], ["C", 0.6667, 0.5, 0.0706], ["C", 0.8333, 0.8333, 0.0706], ["C", 0.6667, 1.0, 0.0706], ["C", 0.8333, 0.3333, 0.0706], ["C", 0.0, 0.6667, 0.0706], ["C", 0.0, 0.1667, 0.0706], ["Si", 0.1667, 0.5, 0.1132], ["Si", 0.3333, 0.8333, 0.1132], ["Si", 0.1667, 1.0, 0.1132], ["Si", 0.3333, 0.3333, 0.1132], ["Si", 0.5, 0.6667, 0.1132], ["Si", 0.5, 0.1667, 0.1132], ["Si", 0.6667, 0.5, 0.1132], ["Si", 0.8333, 0.8333, 0.1132], ["Si", 0.6667, 1.0, 0.1132], ["Si", 0.8333, 0.3333, 0.1132], ["Si", 0.0, 0.6667, 0.1132], ["Si", 0.0, 0.1667, 0.1132], ["C", 0.1667, 0.6667, 0.1274], ["C", 0.3333, 0.0, 0.1274], ["C", 0.1667, 0.1667, 0.1274], ["C", 0.3333, 0.5, 0.1274], ["C", 0.5, 0.8333, 0.1274], ["C", 0.5, 0.3333, 0.1274], ["C", 0.6667, 0.6667, 0.1274], ["C", 0.8333, 0.0, 0.1274], ["C", 0.6667, 0.1667, 0.1274], ["C", 0.8333, 0.5, 0.1274], ["C", 0.0, 0.8333, 0.1274], ["C", 0.0, 0.3333, 0.1274], ["Si", 0.1667, 0.6667, 0.1698], ["Si", 0.3333, 0.0, 0.1698], ["Si", 0.1667, 0.1667, 0.1698], ["Si", 0.3333, 0.5, 0.1698], ["Si", 0.5, 0.8333, 0.1698], ["Si", 0.5, 0.3333, 0.1698], ["Si", 0.6667, 0.6667, 0.1698], ["Si", 0.8333, 0.0, 0.1698], ["Si", 0.6667, 0.1667, 0.1698], ["Si", 0.8333, 0.5, 0.1698], ["Si", 0.0, 0.8333, 0.1698], ["Si", 0.0, 0.3333, 0.1698], ["C", 1.0, 0.5, 0.1838], ["C", 0.1667, 0.8333, 0.1838], ["C", 0.0, 0.0, 0.1838], ["C", 0.1667, 0.3333, 0.1838], ["C", 0.3333, 0.6667, 0.1838], ["C", 0.3333, 0.1667, 0.1838], ["C", 0.5, 0.5, 0.1838], ["C", 0.6667, 0.8333, 0.1838], ["C", 0.5, 1.0, 0.1838], ["C", 0.6667, 0.3333, 0.1838], ["C", 0.8333, 0.6667, 0.1838], ["C", 0.8333, 0.1667, 0.1838], ["Si", 1.0, 0.5, 0.2264], ["Si", 0.1667, 0.8333, 0.2264], ["Si", 0.0, 0.0, 0.2264], ["Si", 0.1667, 0.3333, 0.2264], ["Si", 0.3333, 0.6667, 0.2264], ["Si", 0.3333, 0.1667, 0.2264], ["Si", 0.5, 0.5, 0.2264], ["Si", 0.6667, 0.8333, 0.2264], ["Si", 0.5, 1.0, 0.2264], ["Si", 0.6667, 0.3333, 0.2264], ["Si", 0.8333, 0.6667, 0.2264], ["Si", 0.8333, 0.1667, 0.2264], ["C", 0.1667, 0.6667, 0.2406], ["C", 0.3333, 0.0, 0.2406], ["C", 0.1667, 0.1667, 0.2406], ["C", 0.3333, 0.5, 0.2406], ["C", 0.5, 0.8333, 0.2406], ["C", 0.5, 0.3333, 0.2406], ["C", 0.6667, 0.6667, 0.2406], ["C", 0.8333, 0.0, 0.2406], ["C", 0.6667, 0.1667, 0.2406], ["C", 0.8333, 0.5, 0.2406], ["C", 0.0, 0.8333, 0.2406], ["C", 0.0, 0.3333, 0.2406], ["H", 0.1667, 0.6667, 0.2646], ["H", 0.3333, 0.0, 0.2646], ["H", 0.1667, 0.1667, 0.2646], ["H", 0.3333, 0.5, 0.2646], ["H", 0.5, 0.8333, 0.2646], ["H", 0.5, 0.3333, 0.2646], ["H", 0.6667, 0.6667, 0.2646], ["H", 0.8333, 0.0, 0.2646], ["H", 0.6667, 0.1667, 0.2646], ["H", 0.8333, 0.5, 0.2646], ["H", 0.0, 0.8333, 0.2646], ["H", 0.0, 0.3333, 0.2646], ["O", 0.273, 0.5136, 0.7024], ["O", 0.3483, 0.5879, 0.9082], ["Zr", 0.8994, 0.6489, 0.7486], ["O", 0.6233, 0.8979, 0.7811], ["Zr", 0.1628, 0.4904, 0.9346], ["O", 0.107, 0.1616, 0.7047], ["O", 0.3954, 0.5031, 0.842], ["Zr", 0.1129, 0.684, 0.8042], ["O", 0.6773, 0.3445, 0.6529], ["O", 0.5021, 0.9359, 0.8254], ["Zr", 0.6305, 0.6444, 0.8648], ["O", 0.9989, 0.8364, 0.7047], ["O", 0.653, 0.3162, 0.9053], ["O", 0.1609, 0.328, 0.6511], ["Zr", 0.4719, 0.2773, 0.8768], ["O", 0.8666, 0.0155, 0.829], ["O", 0.5246, 0.7644, 0.8635], ["O", 0.8213, 0.9808, 0.7166], ["O", 0.6815, 0.7357, 0.9098], ["Sc", 0.9779, 0.1016, 0.7452], ["Zr", 0.6592, 0.1367, 0.6844], ["O", 0.842, 0.6079, 0.9072], ["O", 0.8357, 0.7641, 0.852], ["O", 0.0873, 0.5448, 0.8952], ["Zr", 0.4964, 0.2321, 0.7434], ["O", 0.901, 0.6605, 0.7998], ["Zr", 0.1485, 0.1619, 0.9306], ["O", 0.3156, 0.1641, 0.9077], ["O", 0.0344, 0.5093, 0.775], ["Zr", 0.1823, 0.0372, 0.6852], ["O", 0.1876, 0.8298, 0.9648], ["O", 0.3424, 0.6831, 0.6523], ["O", 0.316, 0.745, 0.7792], ["O", 0.6454, 0.2228, 0.8087], ["Zr", 0.7295, 0.0771, 0.811], ["O", 0.769, 0.7228, 0.7598], ["Zr", 0.407, 0.0653, 0.8196], ["O", 0.3863, 0.8644, 0.9096], ["O", 0.9217, 0.4924, 0.8393], ["Zr", 0.8692, 0.3212, 0.7484], ["O", 0.5023, 0.5038, 0.6543], ["O", 0.0998, 0.8989, 0.9152], ["O", 0.9934, 0.9926, 0.9619], ["Zr", 0.3725, 0.3702, 0.8035], ["O", 0.739, 0.1274, 0.8564], ["Sc", 0.5611, 0.6013, 0.7502], ["O", 0.1026, 0.7767, 0.7614], ["O", 0.0941, 0.6113, 0.717], ["Zr", 0.083, 0.335, 0.69], ["O", 0.8347, 0.1744, 0.9645], ["Zr", 0.5145, 0.7758, 0.9276], ["O", 0.5303, 0.9191, 0.7025], ["Zr", 0.6237, 0.4604, 0.6847], ["O", 0.4519, 0.0816, 0.8656], ["O", 0.5117, 0.4211, 0.7275], ["O", 0.5612, 0.2509, 0.7001], ["Zr", 0.8246, 0.854, 0.6861], ["O", 0.2996, 0.137, 0.9628], ["O", 0.2417, 0.6463, 0.8348], ["Sc", 0.1944, 0.9858, 0.766], ["O", 0.4181, 0.034, 0.7721], ["O", 0.5119, 0.4984, 0.9628], ["Zr", 0.5038, 0.9195, 0.7493], ["O", 0.6507, 0.4511, 0.851], ["O", 0.0056, 0.9807, 0.7752], ["O", 0.3689, 0.2276, 0.8356], ["O", 0.1564, 0.8399, 0.6553], ["O", 0.6301, 0.7029, 0.8153], ["Zr", 0.7062, 0.1788, 0.9338], ["Zr", 0.7431, 0.4434, 0.8117], ["O", 0.0801, 0.3391, 0.7407], ["O", 0.5674, 0.4477, 0.7895], ["O", 0.9911, 0.9872, 0.6542], ["O", 0.8762, 0.2848, 0.9036], ["O", 0.8661, 0.1694, 0.7752], ["O", 0.6376, 0.6711, 0.7022], ["O", 0.7616, 0.4263, 0.7616], ["Zr", 0.9287, 0.1601, 0.874], ["O", 0.0186, 0.4986, 0.963], ["Sc", 0.5404, 0.9585, 0.8729], ["O", 0.8218, 0.1627, 0.6537], ["Zr", 0.6518, 0.491, 0.9331], ["O", 0.2015, 0.9076, 0.8134], ["O", 0.3171, 0.1579, 0.6533], ["Zr", 0.8968, 0.8283, 0.9257], ["O", 0.0785, 0.3168, 0.8491], ["O", 0.6607, 0.8292, 0.6545], ["O", 0.011, 0.5052, 0.6535], ["O", 0.6442, 0.1434, 0.7397], ["Zr", 0.2215, 0.5615, 0.7461], ["Zr", 0.8754, 0.4647, 0.8833], ["O", 0.299, 0.0625, 0.7232], ["O", 0.6584, 0.995, 0.912], ["Zr", 0.231, 0.5029, 0.8675], ["Zr", 0.8456, 0.8294, 0.8087], ["O", 0.6711, 0.3372, 0.9623], ["O", 0.5198, 0.466, 0.8982], ["O", 0.3619, 0.5293, 0.7798], ["O", 0.8291, 0.6626, 0.6546], ["O", 0.3351, 0.6595, 0.9621], ["O", 0.8739, 0.2895, 0.7041], ["O", 0.1647, 0.325, 0.9629], ["O", 0.505, 0.0251, 0.9614], ["O", 0.8217, 0.6739, 0.9621], ["Zr", 0.0102, 0.6547, 0.6811], ["Zr", 0.2965, 0.9629, 0.9318], ["O", 0.1443, 0.3195, 0.9053], ["O", 0.8204, 0.5487, 0.7067], ["O", 0.9582, 0.0344, 0.905], ["O", 0.5148, 0.0277, 0.6519], ["Zr", 0.4686, 0.7065, 0.6868], ["Zr", 0.4469, 0.7206, 0.8141], ["O", 0.3151, 0.2079, 0.7741], ["O", 0.6502, 0.8289, 0.9634], ["O", 0.4475, 0.7062, 0.7353]]}, "structure_after_r2scan": {"lattice_angstrom": [[9.228, 5.328, 0.0], [-9.228, 5.328, 0.0], [0.0, 0.0, 44.489]], "sites_fractional": [["Si", 0.0019, 0.4982, 0.6159], ["Si", 0.1665, 0.8347, 0.6172], ["Si", 0.9979, 0.9981, 0.6164], ["Si", 0.1663, 0.3328, 0.6149], ["Si", 0.3349, 0.6698, 0.6157], ["Si", 0.3317, 0.1659, 0.6165], ["Si", 0.4984, 0.4991, 0.6167], ["Si", 0.6646, 0.8333, 0.6164], ["Si", 0.5025, 0.0049, 0.6157], ["Si", 0.6682, 0.3337, 0.616], ["Si", 0.8325, 0.666, 0.6162], ["Si", 0.8312, 0.1662, 0.6164], ["C", 0.1667, 0.6681, 0.6026], ["C", 0.3322, 0.9997, 0.6026], ["C", 0.165, 0.1647, 0.6021], ["C", 0.3338, 0.5013, 0.6021], ["C", 0.5013, 0.8361, 0.6019], ["C", 0.4993, 0.3328, 0.6027], ["C", 0.6659, 0.6666, 0.6026], ["C", 0.8324, 0.9993, 0.6027], ["C", 0.6681, 0.1691, 0.6011], ["C", 0.8351, 0.5009, 0.6023], ["C", 0.9996, 0.8328, 0.6024], ["C", 0.9989, 0.3321, 0.6018], ["Si", 0.1666, 0.6672, 0.5597], ["Si", 0.3328, 0.9996, 0.5598], ["Si", 0.1661, 0.1658, 0.5596], ["Si", 0.3337, 0.5003, 0.5596], ["Si", 0.5006, 0.834, 0.5595], ["Si", 0.4996, 0.3329, 0.5598], ["Si", 0.6665, 0.6667, 0.5598], ["Si", 0.833, 0.9997, 0.5598], ["Si", 0.6671, 0.1673, 0.5593], ["Si", 0.8337, 0.5001, 0.5596], ["Si", 0.9999, 0.8331, 0.5597], ["Si", 0.9993, 0.333, 0.5594], ["C", 0.1667, 0.5, 0.5454], ["C", 0.3333, 0.8333, 0.5454], ["C", 0.1667, 1.0, 0.5454], ["C", 0.3333, 0.3333, 0.5454], ["C", 0.5, 0.6667, 0.5454], ["C", 0.5, 0.1667, 0.5454], ["C", 0.6667, 0.5, 0.5454], ["C", 0.8333, 0.8333, 0.5454], ["C", 0.6667, 1.0, 0.5454], ["C", 0.8333, 0.3333, 0.5454], ["C", 0.0, 0.6667, 0.5454], ["C", 0.0, 0.1667, 0.5454], ["Si", 0.1667, 0.5, 0.5028], ["Si", 0.3333, 0.8333, 0.5028], ["Si", 0.1667, 1.0, 0.5028], ["Si", 0.3333, 0.3333, 0.5028], ["Si", 0.5, 0.6667, 0.5028], ["Si", 0.5, 0.1667, 0.5028], ["Si", 0.6667, 0.5, 0.5028], ["Si", 0.8333, 0.8333, 0.5028], ["Si", 0.6667, 1.0, 0.5028], ["Si", 0.8333, 0.3333, 0.5028], ["Si", 0.0, 0.6667, 0.5028], ["Si", 0.0, 0.1667, 0.5028], ["C", 0.1667, 0.6667, 0.4886], ["C", 0.3333, 0.0, 0.4886], ["C", 0.1667, 0.1667, 0.4886], ["C", 0.3333, 0.5, 0.4886], ["C", 0.5, 0.8333, 0.4886], ["C", 0.5, 0.3333, 0.4886], ["C", 0.6667, 0.6667, 0.4886], ["C", 0.8333, 0.0, 0.4886], ["C", 0.6667, 0.1667, 0.4886], ["C", 0.8333, 0.5, 0.4886], ["C", 0.0, 0.8333, 0.4886], ["C", 0.0, 0.3333, 0.4886], ["Si", 0.1667, 0.6667, 0.4462], ["Si", 0.3333, 0.0, 0.4462], ["Si", 0.1667, 0.1667, 0.4462], ["Si", 0.3333, 0.5, 0.4462], ["Si", 0.5, 0.8333, 0.4462], ["Si", 0.5, 0.3333, 0.4462], ["Si", 0.6667, 0.6667, 0.4462], ["Si", 0.8333, 0.0, 0.4462], ["Si", 0.6667, 0.1667, 0.4462], ["Si", 0.8333, 0.5, 0.4462], ["Si", 0.0, 0.8333, 0.4462], ["Si", 0.0, 0.3333, 0.4462], ["C", 1.0, 0.5, 0.4322], ["C", 0.1667, 0.8333, 0.4322], ["C", 0.0, 0.0, 0.4322], ["C", 0.1667, 0.3333, 0.4322], ["C", 0.3333, 0.6667, 0.4322], ["C", 0.3333, 0.1667, 0.4322], ["C", 0.5, 0.5, 0.4322], ["C", 0.6667, 0.8333, 0.4322], ["C", 0.5, 1.0, 0.4322], ["C", 0.6667, 0.3333, 0.4322], ["C", 0.8333, 0.6667, 0.4322], ["C", 0.8333, 0.1667, 0.4322], ["Si", 1.0, 0.5, 0.3896], ["Si", 0.1667, 0.8333, 0.3896], ["Si", 0.0, 0.0, 0.3896], ["Si", 0.1667, 0.3333, 0.3896], ["Si", 0.3333, 0.6667, 0.3896], ["Si", 0.3333, 0.1667, 0.3896], ["Si", 0.5, 0.5, 0.3896], ["Si", 0.6667, 0.8333, 0.3896], ["Si", 0.5, 1.0, 0.3896], ["Si", 0.6667, 0.3333, 0.3896], ["Si", 0.8333, 0.6667, 0.3896], ["Si", 0.8333, 0.1667, 0.3896], ["C", 0.1667, 0.6667, 0.3754], ["C", 0.3333, 0.0, 0.3754], ["C", 0.1667, 0.1667, 0.3754], ["C", 0.3333, 0.5, 0.3754], ["C", 0.5, 0.8333, 0.3754], ["C", 0.5, 0.3333, 0.3754], ["C", 0.6667, 0.6667, 0.3754], ["C", 0.8333, 0.0, 0.3754], ["C", 0.6667, 0.1667, 0.3754], ["C", 0.8333, 0.5, 0.3754], ["C", 0.0, 0.8333, 0.3754], ["C", 0.0, 0.3333, 0.3754], ["H", 0.1667, 0.6667, 0.3514], ["H", 0.3333, 0.0, 0.3514], ["H", 0.1667, 0.1667, 0.3514], ["H", 0.3333, 0.5, 0.3514], ["H", 0.5, 0.8333, 0.3514], ["H", 0.5, 0.3333, 0.3514], ["H", 0.6667, 0.6667, 0.3514], ["H", 0.8333, 0.0, 0.3514], ["H", 0.6667, 0.1667, 0.3514], ["H", 0.8333, 0.5, 0.3514], ["H", 0.0, 0.8333, 0.3514], ["H", 0.0, 0.3333, 0.3514], ["Si", 0.0037, 0.4994, 0.9991], ["Si", 0.1692, 0.8306, 0.0007], ["Si", 0.9976, 0.9982, 0.9998], ["Si", 0.166, 0.3303, 0.0008], ["Si", 0.3351, 0.6674, 0.9998], ["Si", 0.327, 0.1603, 0.9998], ["Si", 0.5008, 0.4987, 0.9992], ["Si", 0.6646, 0.8331, 0.9997], ["Si", 0.5007, 0.0038, 0.9989], ["Si", 0.6669, 0.3336, 0.9998], ["Si", 0.8315, 0.6682, 0.9996], ["Si", 0.8344, 0.167, 0.001], ["C", 0.1678, 0.6645, 0.0144], ["C", 0.334, 0.9994, 0.0144], ["C", 0.164, 0.1642, 0.0143], ["C", 0.3339, 0.4992, 0.0134], ["C", 0.4994, 0.8356, 0.0133], ["C", 0.4975, 0.33, 0.0131], ["C", 0.6654, 0.6665, 0.014], ["C", 0.8322, 0.9986, 0.0139], ["C", 0.667, 0.1677, 0.014], ["C", 0.8349, 0.5013, 0.0126], ["C", 0.0004, 0.8325, 0.0133], ["C", 0.0009, 0.3329, 0.0144], ["Si", 0.1669, 0.666, 0.0566], ["Si", 0.3339, 0.0, 0.0566], ["Si", 0.1659, 0.166, 0.0567], ["Si", 0.3335, 0.4999, 0.0563], ["Si", 0.4996, 0.8339, 0.0562], ["Si", 0.4993, 0.3324, 0.0561], ["Si", 0.6663, 0.6666, 0.0564], ["Si", 0.8331, 0.9995, 0.0565], ["Si", 0.6662, 0.1667, 0.0565], ["Si", 0.8339, 0.5004, 0.056], ["Si", 0.9998, 0.8331, 0.0563], ["Si", 0.0003, 0.3334, 0.0567], ["C", 0.1667, 0.5, 0.0706], ["C", 0.3333, 0.8333, 0.0706], ["C", 0.1667, 1.0, 0.0706], ["C", 0.3333, 0.3333, 0.0706], ["C", 0.5, 0.6667, 0.0706], ["C", 0.5, 0.1667, 0.0706], ["C", 0.6667, 0.5, 0.0706], ["C", 0.8333, 0.8333, 0.0706], ["C", 0.6667, 1.0, 0.0706], ["C", 0.8333, 0.3333, 0.0706], ["C", 0.0, 0.6667, 0.0706], ["C", 0.0, 0.1667, 0.0706], ["Si", 0.1667, 0.5, 0.1132], ["Si", 0.3333, 0.8333, 0.1132], ["Si", 0.1667, 1.0, 0.1132], ["Si", 0.3333, 0.3333, 0.1132], ["Si", 0.5, 0.6667, 0.1132], ["Si", 0.5, 0.1667, 0.1132], ["Si", 0.6667, 0.5, 0.1132], ["Si", 0.8333, 0.8333, 0.1132], ["Si", 0.6667, 1.0, 0.1132], ["Si", 0.8333, 0.3333, 0.1132], ["Si", 0.0, 0.6667, 0.1132], ["Si", 0.0, 0.1667, 0.1132], ["C", 0.1667, 0.6667, 0.1274], ["C", 0.3333, 0.0, 0.1274], ["C", 0.1667, 0.1667, 0.1274], ["C", 0.3333, 0.5, 0.1274], ["C", 0.5, 0.8333, 0.1274], ["C", 0.5, 0.3333, 0.1274], ["C", 0.6667, 0.6667, 0.1274], ["C", 0.8333, 0.0, 0.1274], ["C", 0.6667, 0.1667, 0.1274], ["C", 0.8333, 0.5, 0.1274], ["C", 0.0, 0.8333, 0.1274], ["C", 0.0, 0.3333, 0.1274], ["Si", 0.1667, 0.6667, 0.1698], ["Si", 0.3333, 0.0, 0.1698], ["Si", 0.1667, 0.1667, 0.1698], ["Si", 0.3333, 0.5, 0.1698], ["Si", 0.5, 0.8333, 0.1698], ["Si", 0.5, 0.3333, 0.1698], ["Si", 0.6667, 0.6667, 0.1698], ["Si", 0.8333, 0.0, 0.1698], ["Si", 0.6667, 0.1667, 0.1698], ["Si", 0.8333, 0.5, 0.1698], ["Si", 0.0, 0.8333, 0.1698], ["Si", 0.0, 0.3333, 0.1698], ["C", 1.0, 0.5, 0.1838], ["C", 0.1667, 0.8333, 0.1838], ["C", 0.0, 0.0, 0.1838], ["C", 0.1667, 0.3333, 0.1838], ["C", 0.3333, 0.6667, 0.1838], ["C", 0.3333, 0.1667, 0.1838], ["C", 0.5, 0.5, 0.1838], ["C", 0.6667, 0.8333, 0.1838], ["C", 0.5, 1.0, 0.1838], ["C", 0.6667, 0.3333, 0.1838], ["C", 0.8333, 0.6667, 0.1838], ["C", 0.8333, 0.1667, 0.1838], ["Si", 1.0, 0.5, 0.2264], ["Si", 0.1667, 0.8333, 0.2264], ["Si", 0.0, 0.0, 0.2264], ["Si", 0.1667, 0.3333, 0.2264], ["Si", 0.3333, 0.6667, 0.2264], ["Si", 0.3333, 0.1667, 0.2264], ["Si", 0.5, 0.5, 0.2264], ["Si", 0.6667, 0.8333, 0.2264], ["Si", 0.5, 1.0, 0.2264], ["Si", 0.6667, 0.3333, 0.2264], ["Si", 0.8333, 0.6667, 0.2264], ["Si", 0.8333, 0.1667, 0.2264], ["C", 0.1667, 0.6667, 0.2406], ["C", 0.3333, 0.0, 0.2406], ["C", 0.1667, 0.1667, 0.2406], ["C", 0.3333, 0.5, 0.2406], ["C", 0.5, 0.8333, 0.2406], ["C", 0.5, 0.3333, 0.2406], ["C", 0.6667, 0.6667, 0.2406], ["C", 0.8333, 0.0, 0.2406], ["C", 0.6667, 0.1667, 0.2406], ["C", 0.8333, 0.5, 0.2406], ["C", 0.0, 0.8333, 0.2406], ["C", 0.0, 0.3333, 0.2406], ["H", 0.1667, 0.6667, 0.2646], ["H", 0.3333, 0.0, 0.2646], ["H", 0.1667, 0.1667, 0.2646], ["H", 0.3333, 0.5, 0.2646], ["H", 0.5, 0.8333, 0.2646], ["H", 0.5, 0.3333, 0.2646], ["H", 0.6667, 0.6667, 0.2646], ["H", 0.8333, 0.0, 0.2646], ["H", 0.6667, 0.1667, 0.2646], ["H", 0.8333, 0.5, 0.2646], ["H", 0.0, 0.8333, 0.2646], ["H", 0.0, 0.3333, 0.2646], ["O", 0.2752, 0.5239, 0.7024], ["O", 0.3591, 0.6042, 0.907], ["Zr", 0.9131, 0.6641, 0.7464], ["O", 0.6373, 0.9019, 0.7823], ["Zr", 0.1769, 0.4948, 0.9356], ["O", 0.0961, 0.1615, 0.7028], ["O", 0.3939, 0.5204, 0.8433], ["Zr", 0.1298, 0.7002, 0.8019], ["O", 0.6742, 0.3383, 0.653], ["O", 0.5014, 0.9479, 0.8233], ["Zr", 0.6285, 0.6507, 0.8633], ["O", 0.0029, 0.8368, 0.7049], ["O", 0.6619, 0.3266, 0.9049], ["O", 0.1643, 0.3308, 0.6511], ["Zr", 0.462, 0.2805, 0.8761], ["O", 0.863, 0.014, 0.8279], ["O", 0.5448, 0.7873, 0.8597], ["O", 0.8128, 0.9706, 0.7161], ["O", 0.6837, 0.7482, 0.9086], ["Sc", 0.9721, 0.1015, 0.7433], ["Zr", 0.6613, 0.1394, 0.6833], ["O", 0.845, 0.6183, 0.9076], ["O", 0.8281, 0.7563, 0.8481], ["O", 0.0947, 0.5509, 0.8975], ["Zr", 0.5154, 0.2448, 0.7466], ["O", 0.914, 0.6701, 0.7979], ["Zr", 0.15, 0.1621, 0.9305], ["O", 0.3235, 0.1673, 0.9087], ["O", 0.0538, 0.5138, 0.7769], ["Zr", 0.1822, 0.0442, 0.6856], ["O", 0.186, 0.8271, 0.9646], ["O", 0.3443, 0.6832, 0.6521], ["O", 0.3268, 0.7469, 0.779], ["O", 0.6473, 0.2342, 0.8051], ["Zr", 0.7323, 0.086, 0.8098], ["O", 0.7729, 0.727, 0.7585], ["Zr", 0.4078, 0.0845, 0.8168], ["O", 0.3883, 0.8771, 0.9078], ["O", 0.8881, 0.4817, 0.8434], ["Zr", 0.8841, 0.3323, 0.7479], ["O", 0.502, 0.4997, 0.6537], ["O", 0.1002, 0.915, 0.9169], ["O", 0.9928, 0.9969, 0.9624], ["Zr", 0.413, 0.3956, 0.8084], ["O", 0.7383, 0.1322, 0.8552], ["Sc", 0.5626, 0.5949, 0.7492], ["O", 0.1198, 0.7872, 0.7591], ["O", 0.0706, 0.589, 0.718], ["Zr", 0.0839, 0.3452, 0.689], ["O", 0.8326, 0.1722, 0.9644], ["Zr", 0.5203, 0.7888, 0.9277], ["O", 0.5291, 0.9228, 0.7027], ["Zr", 0.6181, 0.4548, 0.6846], ["O", 0.4685, 0.1061, 0.862], ["O", 0.502, 0.4145, 0.7253], ["O", 0.5704, 0.2518, 0.7021], ["Zr", 0.824, 0.8484, 0.6852], ["O", 0.2995, 0.1354, 0.9632], ["O", 0.2433, 0.6569, 0.8353], ["Sc", 0.202, 0.997, 0.7649], ["O", 0.4203, 0.0276, 0.7686], ["O", 0.5117, 0.4968, 0.9625], ["Zr", 0.5182, 0.9253, 0.7491], ["O", 0.5991, 0.4452, 0.8404], ["O", 0.0081, 0.9837, 0.7731], ["O", 0.3361, 0.2245, 0.839], ["O", 0.1546, 0.8345, 0.6551], ["O", 0.6182, 0.6842, 0.8118], ["Zr", 0.7084, 0.1823, 0.9339], ["Zr", 0.7484, 0.4551, 0.8092], ["O", 0.0864, 0.3401, 0.7395], ["O", 0.5789, 0.4451, 0.781], ["O", 0.9902, 0.9842, 0.6539], ["O", 0.8804, 0.2832, 0.9044], ["O", 0.8776, 0.1788, 0.7754], ["O", 0.6347, 0.6675, 0.7011], ["O", 0.7863, 0.4438, 0.7605], ["Zr", 0.9213, 0.156, 0.8731], ["O", 0.0241, 0.497, 0.9626], ["Sc", 0.538, 0.9688, 0.8711], ["O", 0.8232, 0.1645, 0.6531], ["Zr", 0.655, 0.4936, 0.9334], ["O", 0.2101, 0.9176, 0.8117], ["O", 0.318, 0.1579, 0.6535], ["Zr", 0.8924, 0.8344, 0.927], ["O", 0.0669, 0.3246, 0.8507], ["O", 0.6617, 0.8288, 0.6542], ["O", 0.0109, 0.5007, 0.6534], ["O", 0.6589, 0.1503, 0.7421], ["Zr", 0.2318, 0.5582, 0.7477], ["Zr", 0.8839, 0.4698, 0.8871], ["O", 0.297, 0.088, 0.7244], ["O", 0.6592, 0.0014, 0.9104], ["Zr", 0.2255, 0.5075, 0.8676], ["Zr", 0.8379, 0.8307, 0.8053], ["O", 0.6713, 0.3371, 0.9622], ["O", 0.5354, 0.4777, 0.8964], ["O", 0.3605, 0.5142, 0.7793], ["O", 0.8325, 0.663, 0.654], ["O", 0.3418, 0.6641, 0.9622], ["O", 0.8749, 0.286, 0.7038], ["O", 0.167, 0.3243, 0.9632], ["O", 0.5052, 0.0194, 0.9612], ["O", 0.8203, 0.6733, 0.9622], ["Zr", 0.0073, 0.6505, 0.6805], ["Zr", 0.2962, 0.966, 0.9327], ["O", 0.1639, 0.3298, 0.9057], ["O", 0.8162, 0.5556, 0.7059], ["O", 0.9578, 0.0408, 0.9053], ["O", 0.5157, 0.0253, 0.6517], ["Zr", 0.4705, 0.7105, 0.6867], ["Zr", 0.4524, 0.731, 0.8145], ["O", 0.35, 0.2037, 0.783], ["O", 0.6575, 0.8329, 0.963], ["O", 0.4566, 0.7083, 0.7358]]}, "definitions": "The barrier for holes is the channel's valence edge less the insulator's, and that for electrons is the insulator's conduction edge less the channel's. By our own rule, the glass's valence edge passes over one filled level for every 20 anions, which in oxides usually puts it 0.2 to 0.7 eV under the highest, and with nitrogen can put it further. Its conduction edge passes over up to as many empty levels that are spread over fewer than ten atoms.", "run_times": ["r²SCAN and HSE06 on the channel's crystal (8 atoms): 8 s on 16 vCPUs (Intel Xeon).", "melt, quench and vibrations of the glass with PET-MAD, 6 runs (103 atoms): 1,187 to 2,094 s each on 4 vCPUs (AMD EPYC, Intel Xeon).", "r²SCAN relaxation of the glass in the DFT code, 6 runs (103 atoms): 127 to 1,680 s each on 16 vCPUs (AMD EPYC, Intel Xeon).", "levels of the glass in the DFT code, once with HSE06 and twice with dielectric-dependent PBE0, 6 runs (103 atoms): 206 to 635 s each on 16 vCPUs (AMD EPYC, Intel Xeon).", "melt and quench of the insulator on the channel with PET-MAD, 10 runs (283 atoms): 1,147 to 2,979 s each on 16 vCPUs (AMD EPYC).", "r²SCAN relaxation of the stack in the DFT code, 10 runs (379 atoms): 227 to 601 s each on 16 vCPUs (Intel Xeon)."]}